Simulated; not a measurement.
{"formula": "YSc3Se6", "space_group": "P2_1/m", "property": "point defect", "of": {"defect": "N on Se's site", "site": ["Se", "2e", 0.4534, 0.25, 0.113]}, "method": {"name": "r²SCAN supercell at one k-point, searched from several starting structures in PBEsol, corrected for its size, and set against HSE06's band edges", "program": "VASP 6.6.1, with our DFT code for the band edges and the permittivity, and pydefect 0.10.1 for the correction", "known_error": "Twenty-four acceptors' levels were 0.26 eV from measured ones on average, and mostly too deep; formation energies were 0.5 eV off for Schottky and Frenkel pairs, nearly all in halides, and a like calculation of neutral oxygen vacancies was 0.8 eV off."}, "notes": ["N₂ is taken as no richer than at 1000 K and 1 bar, and all else is at 0 K.", "Only the nearest neighbours are listed, so longer bonds may be left out."], "caution": "Some of these results are doubtful; see the notes after them.", "values": {"host_band_gap_eV": 1.17, "stable_charges": [0, -1], "transition_levels": [{"charges": "0/-1", "above_valence_band_eV": 0.03, "below_conduction_band_eV": 1.14, "kind": "shallow acceptor"}], "formation_energy_with_fermi_level_at_valence_band_top_eV": {"0": 1.78, "-1": 1.81}, "formation_energy_with_fermi_level_in_mid_gap_eV": 1.22, "growth_for_these_energies": {"favours_the_defect": "most", "chemical_potentials_from_elements_at_0_K_eV": {"N": -1.03, "Se": -1.06}, "in_equilibrium_with": ["the phases into which the crystal would decompose, in its place", "N₂ gas at 1000 K and 1 bar", "solid Sc₂Se₃ from the Materials Project", "solid ScN from the Materials Project"]}}, "structure": {"cell": {"a": 11.561, "b": 3.909, "c": 11.381, "beta": 112.37}, "sites": [["Y", "2e", 0.0491, 0.25, 0.2056], ["Sc", "2e", 0.1662, 0.25, 0.5957], ["Sc", "2e", 0.437, 0.25, 0.338], ["Sc", "2e", 0.7058, 0.25, 0.9802], ["Se", "2e", 0.1064, 0.25, 0.9684], ["Se", "2e", 0.3923, 0.25, 0.5616], ["Se", "2e", 0.4534, 0.25, 0.113], ["Se", "2e", 0.7418, 0.25, 0.757], ["Se", "2e", 0.7911, 0.25, 0.2385], ["Se", "2e", 0.9264, 0.25, 0.5878]], "relaxed_in": "r²SCAN", "starting_structure": "a calculated one from the Alexandria database"}, "ground_state": {"method": "r²SCAN", "program": "our DFT code", "energy_above_hull_meV_per_atom": 38, "magnetic_order": "none"}, "notes_on_the_results": {"notes": ["Charges from +1 to −1 were calculated, in a supercell of 60 atoms whose images lie 11.4 Å apart. There, at one mean-value k-point, away from Γ, VASP relaxed twelve defect structures with PBEsol, and then, with r²SCAN, the best at each charge that the defect held. A relaxation stops, often at its first step in the second functional, once it is predicted to gain under 4 meV more in the first or 8 meV in the second, and that gain is counted. One that runs out of steps may have up to 50 meV left. The size correction (after Kumagai and Oba) uses a static permittivity of 18 to 22 by axis. Of three sites it is on the one that is lowest at a charge of −1, by 0.35 and 1.15 eV in PBEsol. Its other charges were started only there, and on another site its levels may differ. Of the six sites that Se has, only three were calculated.", "Aligned by the mean electrostatic potential, HSE06's valence-band top lies 0.21 eV below r²SCAN's, and its conduction-band bottom 0.18 eV above r²SCAN's, whose gap is 0.78 eV with the supercell's settings. Unless it is said below, a deep level stays put while those edges move, so its depth changes by that edge's shift.", "The level (0/−1) is shallow: no deeper state of its hole was found by a search that began in PBEsol, and a hydrogen-like model with a calculated band mass of 0.73 free-electron masses binds it by roughly 0.025 eV.", "At a charge of −1, it has 3 Sc at 2.01 Å, where Se had 3 Sc at 2.62 Å, and lies 0.7 Å off the site.", "These energies put the crystal 38 meV per atom above its competing phases of other formulas, so it is taken as level with them, which narrows the chemical potentials' range or fixes them.", "With the Fermi level at the valence-band top, the formation energy is 2.60 eV at a charge of +1. By these runs that charge is never stable, and in a larger cell the defect may not keep it.", "The remaining notes are on the crystal's structure and ground state.", "At its size, the gap in r²SCAN is typically 20 to 40% too narrow, by our tests, and can be under half the real one."]}, "run_times": {"this_property": ["Our DFT code, r²SCAN single point (20 atoms, 24 k-points): 44 s on 4 vCPUs (Intel Xeon).", "Our DFT code, HSE06 single point (20 atoms, 48 k-points): 3.9 min on 32 vCPUs (Intel Xeon).", "Our DFT code, r²SCAN single point with band energies (20 atoms, 48 k-points, bands at 4 k-points): 11 s on 16 vCPUs (AMD EPYC).", "Our DFT code, r²SCAN DFPT Γ-point phonons, permittivity and Born charges with their ground state (20 atoms, 90 k-points, further k-points of its own for the field's response): 5.5 min on 16 vCPUs (AMD EPYC).", "pydefect, finite-size charge corrections, 11 runs: 2 s each on 4 vCPUs, summing to 22 s.", "Its runs, timed or not, include those on the perfect crystal, and any on an element, but not those behind its hull of competing phases."]}}